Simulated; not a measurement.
{"formula": "C10H4Cl6N2", "space_group": "C2/c", "property": "orbital make-up of the electronic states", "method": {"name": "r²SCAN+rVV10, with Löwdin's projections of the states", "program": "our DFT code", "known_error": "In our tests on 61 crystals, our DFT code and VASP agreed within 0.05 eV on a centre and 1 point on a share nine times in ten, but another choice of orbitals often changes a share by 10 to 60% of itself, and typically moves a centre by 0.1 eV, or by 0.3 for an early metal's d and 0.7 for a metal's p."}, "notes": ["Our DFT code projects the states on free atoms' orbitals, made orthogonal by Löwdin's method, and our own script averages over energy, so counts and shares are approximate.", "A shell's centre is the mean energy of the middle 80% of its filled states, over all its element's atoms, and its marks are the means around their 10% and 90% points. Its count includes its share of the bonds, so a formally empty shell has one too.", "What a shell has below the lowest energy that is counted, as in the 2s bands of N, O and F, is left out, so its count can be short.", "Energies are from the valence-band top, and states are counted down to −12 eV. A shell may have gaps between its marks, so its centre is a mean and needn't be a level. Weight in a distant band can pull a mark far out, and the centre too.", "The shares of the highest filled and the lowest empty state are means over any states that are degenerate with them. Those within 0.3 eV can differ, since a flatter band nearby can outweigh that state.", "The rest of the states lies in shells that aren't named, such as most elements' outer s, or in no orbital, as between the atoms.", "The remaining notes are on the crystal's structure and ground state.", "In a crystal of molecules, the gap in r²SCAN+rVV10 was typically 35 to 45% narrower than by G₀W₀ in our tests."], "structure": {"cell": {"a": 19.598, "b": 6.562, "c": 10.494, "beta": 111.09}, "sites": [["C", "4e", 0, 0.0465, 0.25], ["C", "4e", 0, 0.8294, 0.25], ["C", "8f", 0.0508, 0.1472, 0.3629], ["C", "8f", 0.0931, 0.1802, 0.9578], ["C", "8f", 0.0979, 0.034, 0.4678], ["C", "8f", 0.1433, 0.3195, 0.0696], ["H", "8f", 0.0523, 0.3125, 0.3655], ["H", "8f", 0.1375, 0.1074, 0.5555], ["N", "8f", 0.0466, 0.2797, 0.8543], ["Cl", "8f", 0.0891, 0.4833, 0.1296], ["Cl", "8f", 0.1962, 0.4715, 0.997], ["Cl", "8f", 0.2034, 0.1832, 0.2119]], "relaxed_in": "r²SCAN+rVV10", "starting_structure": "a measured one from the Crystallography Open Database"}, "values": {"filled_shells": {"C 2p": {"electrons_per_atom": 2.5, "centre_eV": -4.9, "lower_mark_eV": -9.2, "upper_mark_eV": -0.9}, "H 1s": {"electrons_per_atom": 0.7, "centre_eV": -5.52, "lower_mark_eV": -9.7, "upper_mark_eV": -3.1}, "N 2p": {"electrons_per_atom": 3.5, "centre_eV": -3.06, "lower_mark_eV": -8.7, "upper_mark_eV": -0.3}, "Cl 3p": {"electrons_per_atom": 5.0, "centre_eV": -2.49, "lower_mark_eV": -6.2, "upper_mark_eV": -1.0}}, "shares_within_0.3_eV_of_the_valence_band_top_percent": {"N 2p": 53, "C 2p": 25, "Cl 3p": 10, "H 1s": 3, "the rest": 9}, "shares_within_0.3_eV_of_the_conduction_band_bottom_percent": {"C 2p": 62, "N 2p": 25, "Cl 3p": 8, "the rest": 4}, "shares_of_the_highest_filled_state_percent": {"N 2p": 55, "C 2p": 26, "Cl 3p": 6, "H 1s": 3, "the rest": 10}, "shares_of_the_lowest_empty_state_percent": {"C 2p": 61, "N 2p": 27, "Cl 3p": 8, "the rest": 5}}, "ground_state": {"method": "r²SCAN+rVV10", "program": "our DFT code", "energy_above_hull_meV_per_atom": 224, "magnetic_order": "none"}, "notes_on_the_results": {"notes": ["The remaining notes are on the crystal's structure and ground state.", "Another structure of this formula, a measured one (COD 2211775) in space group P2_1/c, made of separate C₅H₂NCl₃ molecules, lies 11 meV per atom below the crystal."]}, "run_times": {"this_property": ["Our DFT code, r²SCAN+rVV10 single point with density of states (44 atoms, 48 k-points, 486-point k-mesh for the density of states): 2.3 min on 16 vCPUs (Intel Xeon)."]}}